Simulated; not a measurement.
{"formula": "SrTaTeO6", "space_group": "P-31c", "property": "optical response and colour of a metal", "method": {"name": "r²SCAN", "program": "dft", "known_error": "In our tests on 21 metals, its reflectance near 633 nm missed the measured one by 4 percentage points in the median, but by 19 to 28 in copper, TiN and AuAl₂, and in an earlier test by 38 in VN."}, "notes": ["The spectrum is that of independent particles, without local fields or spin–orbit coupling. The free electrons' damping isn't calculated, but taken as 0.1 eV. The transitions between bands are smeared by 0.1 eV, and their lifetimes, which would smooth peaks and dips, are left out.", "A reflectance is a flat surface's at normal incidence, and the colour is that of its mirror reflection in daylight. They and ε are means over polarisations. The film is free-standing and has that mean ε, and the sunlight is AM1.5G. The sphere is far smaller than the wavelength, and a value for a range is a mean over photon energy.", "The lowest plasmon is taken as the first energy at which ε₁ rises through zero with an ε₂ under 2, or under 5 if that zero is sharp. The strongest peak of energy loss can lie far higher."], "caution": "The crystal's structure or ground state is in some doubt; see the notes after the results.", "values": {"unscreened_plasma_energy_of_free_electrons_eV": 1.49, "least_unscreened_plasma_energy_over_polarisations_eV": 0.36, "polarisation_of_plasmon_and_onset": "across c", "lowest_plasmon_eV": 0.77, "interband_onset_eV": 2.26, "width_of_clear_window_above_plasmon_eV": 1.48, "reflectance_percent": {"450 nm": 26, "550 nm": 22, "633 nm": 16, "650 nm": 16}, "permittivity_at_633_nm": {"ε1": 5.6, "ε2": 0.03}, "interband_ε2": {"0.5 eV": 0.0, "0.75 eV": 0.0, "1 eV": 0.0, "1.25 eV": 0.0, "1.5 eV": 0.0, "2 eV": 0.0, "3 eV": 2.0, "5 eV": 1.2}, "colour_CIELAB": {"L*": 54, "a*": -9, "b*": -6, "C*": 11}, "sunlight_absorbed_by_an_opaque_piece_percent": 83, "daylight_through_a_10_nm_film_percent": 78, "width_of_hyperbolic_range_eV": 0.41, "absorption_of_a_small_sphere_in_water_um2_per_um3": {"400 to 700 nm": 9.4, "700 to 1350 nm": 0.32}, "mean_interband_ε2_from_800_to_2500_nm": 0.0}, "structure": {"cell": {"a": 5.409, "c": 10.579}, "sites": [["Sr", "2b", 0, 0, 0], ["Ta", "2c", "1/3", "2/3", 0.25], ["Te", "2d", "2/3", "1/3", 0.25], ["O", "12i", 0.0045, 0.3862, 0.1449]], "relaxed_in": "r²SCAN", "starting_structure": "a calculated one from the Alexandria database"}, "ground_state": {"method": "r²SCAN", "program": "dft", "energy_above_hull_meV_per_atom": 145, "magnetic_order": "none"}, "notes_on_the_results": {"notes": ["The free electrons' plasma energy is 1.49 eV (1.8 across c and 0.4 along c). The plasmon is given for light polarised across c, where the crystal conducts best. With the transitions between bands, the lowest plasmon lies at 0.77 eV, where that polarisation's ε₁ rises through zero and ε₂, with the free electrons' part, is 0.69. By axis, the lowest plasmons are: 0.77 eV across c and none under 8 eV (a zero at 0.15 eV is too damped) along c.", "Up to 8 eV, the mean ε₂ of the transitions between bands has local peaks of 6.0 at 2.6 eV, 2.3 at 4.7 eV, 3.7 at 6.3 eV and 6.3 at 7.8 eV. For light polarised across c, the ε₂ of the transitions between bands first reaches 1 at 2.26 eV. It stays under 1 from the plasmon up to 2.26 eV, which is a clear window of 1.48 eV.", "At 633 nm, depending on the polarisation, it reflects 19% across c and 11% along c, a contrast of 7 points by the unrounded values.", "Between 0.5 and 5 eV, a small sphere of it in water absorbs with its most prominent peak at 0.61 eV, where its cross-section for each volume is 30 μm² per μm³ and ε is −3.3 + 1.4i for the polarisation that absorbs most. The sphere's plasmon needs ε₁ near −3.5 and a small ε₂.", "From 0.3 eV, the lowest energy that is looked at, to 0.71 eV the crystal is hyperbolic: ε₁ is negative for one polarisation and positive for another, and in both larger in size than ε₂. The loss matters least at 0.45 eV, where ε is −10 + 3.4i across c and 3.3 + 0.13i along c. Its upper end is set by the negative ε₁, and just beyond it ε is −0.85 + 0.86i across c.", "The remaining notes are on the crystal's structure and ground state.", "By the formula's charges, its Te has a partly filled s shell, so in the real crystal those ions may split into two valences and open a gap. In our tests BaBiO₃, SrBiO₃ and BiO₂ were metals with one Bi site, but had gaps in lower forms with two."]}, "run_times": {"this_property": ["r²SCAN single point with independent-particle optics (18 atoms, 256 k-points, 178 bands, k·p interpolation between the k-points): 2.0 min on 4 vCPUs (AMD EPYC)."]}}